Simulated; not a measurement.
{"material": "La₀.₅Y₀.₅Sc₀.₇₅In₀.₂₅O₃/CaSnO₃ on SrTiO₃(001)", "family": "junctions of perovskite oxides", "design": {"substrate": "SrTiO3", "face": "001", "first": "La0.5Y0.5Sc0.75In0.25O3", "second": "CaSnO3"}, "junction": "La₀.₅Y₀.₅Sc₀.₇₅In₀.₂₅O₃/CaSnO₃ on SrTiO₃(001)", "structure": "perovskite", "substrate": "SrTiO₃", "face": "(001)", "method": {"program": "dft", "version": "0.2.0 for most permittivities and relaxations of superlattices", "settings": "PAW at 520 eV. Each layer is relaxed in r²SCAN as a strained bulk crystal. Its band edges are those of a dielectric-dependent hybrid, which is PBE0 with its share of exact exchange set once to the inverse of the layer's electronic permittivity in r²SCAN. r²SCAN adds the shifts from a finer k-mesh and from spin–orbit coupling. The potentials at the atoms of an r²SCAN superlattice line up the two layers, whose middles are held while the interfaces relax, and the barriers are the mean of its two interfaces'."}, "check_against_measurements": {"summary": "The barrier for holes was compared with five measured junctions (Schafranek et al., 2011; Treske et al., 2015; Baniecki et al., 2017; Kim et al., 2019; Hoffmann et al., 2026), which are too few for a verdict. Two of the five are photoemission values that their authors think 0.3 and 0.4 eV too small, and two more junctions were left out since laboratories disagree. Its mean error was 0.58 eV in a value, more than the measured values' mean size of 0.34 eV, and 0.43 eV in a change between two junctions, which beats predicting no change (0.73 eV) only through one of the five. Two barriers calculated as 1.1 eV were measured as 0.16 and 0.30 eV, and one calculated as −0.54 eV as 0.15 eV. HSE06, which hadn't been chosen beforehand, did better on the same five, with 0.37 eV in a value and 0.16 eV in a change. The barrier for electrons did worse than predicting no change, with a mean error of 1.2 eV on six junctions, whose values were derived from valence offsets and gaps, or from tunnelling fits that their authors call underestimates (Kim et al., 2017 and 2019; Cho et al., 2021). Alloys and the gaps are unchecked.", "properties": {"barrier for holes": {"bar": "missed, with too few cases, an error in a change of 0.43 eV, against a bar of 0.35 and 0.73 for predicting no change, and an error in a value of 0.58 eV, against a bar of 0.17", "least_change_taken_as_resolved": "0.75 eV"}}, "failed": {"barrier for electrons": "an error in a change of 0.83 eV, against a bar of 0.13 and 0.27 for predicting no change"}}, "warnings": "An alloy is one small ordered cell, the interfaces are undoped, and the atoms don't vibrate. Whether a layer could be grown, or would relax its strain, separate or take another structure, is untested. Each bulk layer keeps a centre of inversion, so a ferroelectric is calculated unpolarised. The superlattice's free planes can polarise. In five junctions with a titanate, barring their moves in the plane changed the r²SCAN line-up by up to 0.05 eV. Relaxed in the DFT code's r²SCAN, eleven alloys' lattice constants lay from 0.1% below to 0.8% above the interpolated ones, so an alloy's strains can be out by that much. Two B cations in equal amounts are in rock-salt order, whose gap may be far from a random alloy's. The layers share an AO plane at one interface and a BO₂ plane at the other, and the barriers are the mean of the two. Those planes leave no charge even where the cations' valences differ, so any electron gas is left out.", "definitions": "The barrier for electrons is the second layer's conduction edge less the first's, and that for holes is the first's valence edge less the second's. Of the four methods, the last is the result, and the only one that the check against measurements speaks of. The substrate only sets the lattice in the plane. Strain is positive under tension, against a lattice that in an alloy is interpolated linearly between calculated ones.", "barriers_from_the_first_layer_into_the_second_eV": {"r²SCAN": {"electrons": -1.979, "holes": 0.638}, "HSE06": {"electrons": -2.424, "holes": 0.721}, "dielectric-dependent hybrid": {"electrons": -2.33, "holes": 0.92}, "that hybrid with spin–orbit coupling": {"electrons": -2.332, "holes": 0.923}}, "calculated_alignment": "staggered (type II)", "layers": [{"material": "La₀.₅Y₀.₅Sc₀.₇₅In₀.₂₅O₃", "is_an_ordered_model_of_an_alloy": true, "strains_along_the_cell_vectors_in_the_plane_percent": [-2.73, -2.73], "principal_strains_in_the_plane_percent": [-2.73, -2.73], "strain_along_the_growth_percent": 3.24, "mean_bonds_A": {"In–O": 2.139, "Sc–O": 2.089}, "mean_B_O_B_angles_degrees": {"in the plane": 142.4, "across the plane": 144.7}, "electronic_permittivity_r2scan": 4.43, "share_of_exact_exchange": 0.226, "orbitals_of_the_edges_r2scan": {"valence": {"O 2p": 0.943, "In 4d": 0.022, "Sc 3p": 0.005, "La 5p": 0.009, "La 5d": 0.011}, "conduction": {"O 2p": 0.057, "Sc 3d": 0.626, "La 5d": 0.095, "La 4f": 0.196, "Y 4d": 0.017}}, "gap_eV": {"r²SCAN": 4.776, "HSE06": 6.088, "dielectric-dependent hybrid": 6.595, "that hybrid with spin–orbit coupling": 6.597}, "structure_before_relaxing_A": {"symbols": ["O", "O", "O", "O", "O", "O", "O", "O", "O", "O", "O", "O", "In", "Sc", "Sc", "Sc", "La", "Y", "La", "Y"], "cell": [[5.524, 0.0, 0.0], [0.0, 5.524, 0.0], [0.0, 0.0, 8.166475]], "positions": [[1.2429, 1.5191, -0.204145], [4.0049, 1.2429, 0.204145], [1.5191, 4.2811, -0.204145], [4.2811, 4.0049, 0.204145], [0.276223, 0.0, 2.041619], [2.485777, 2.762, 2.041619], [1.2429, 1.5191, 4.287382], [4.0049, 1.2429, 3.879093], [1.5191, 4.2811, 4.287382], [4.2811, 4.0049, 3.879093], [-0.276223, 0.0, 6.124856], [3.038223, 2.762, 6.124856], [0.0, 0.0, 0.0], [2.762, 2.762, 0.0], [0.0, 0.0, 4.083237], [2.762, 2.762, 4.083237], [2.762, 0.0, 2.041619], [0.0, 2.762, 2.041619], [2.762, 0.0, 6.124856], [0.0, 2.762, 6.124856]]}, "structure_after_relaxing_A": {"symbols": ["O", "O", "O", "O", "O", "O", "O", "O", "O", "O", "O", "O", "In", "Sc", "Sc", "Sc", "La", "Y", "La", "Y"], "cell": [[5.524, 0.0, 0.0], [0.0, 5.524, 0.0], [-0.054357, 0.0075, 8.292635]], "positions": [[1.041471, 1.719797, 7.692887], [3.833987, 1.123862, 0.50151], [1.635656, 4.407638, 7.791126], [4.428172, 3.811703, 0.599749], [0.518201, 0.299483, 2.123404], [2.052629, 2.907232, 2.072999], [1.052307, 1.693137, 4.686552], [3.844506, 1.120337, 3.694196], [1.625137, 4.411162, 4.598439], [4.417336, 3.838363, 3.606083], [4.951442, -0.291983, 6.169231], [3.417014, 2.624268, 6.219636], [-0.0, 0.0, -0.0], [2.762, 2.762, 0.0], [-0.027179, 0.00375, 4.146318], [2.734821, 2.76575, 4.146318], [2.808896, -0.251876, 2.092449], [-0.13307, 2.486547, 2.11194], [2.660747, 0.259376, 6.200187], [0.078713, 3.044953, 6.180695]]}}, {"material": "CaSnO₃", "is_an_ordered_model_of_an_alloy": false, "strains_along_the_cell_vectors_in_the_plane_percent": [-1.23, -1.23], "principal_strains_in_the_plane_percent": [-1.23, -1.23], "strain_along_the_growth_percent": 0.82, "mean_bonds_A": {"Sn–O": 2.053}, "mean_B_O_B_angles_degrees": {"in the plane": 146.3, "across the plane": 147.1}, "electronic_permittivity_r2scan": 3.89, "share_of_exact_exchange": 0.257, "orbitals_of_the_edges_r2scan": {"valence": {"O 2p": 0.989, "Sn 4d": 0.005, "Ca 3p": 0.006}, "conduction": {"O 2s": 0.253, "O 2p": 0.213, "Sn 5s": 0.388, "Ca 3s": 0.007, "Ca 4s": 0.139}}, "gap_eV": {"r²SCAN": 3.435, "HSE06": 4.385, "dielectric-dependent hybrid": 5.185, "that hybrid with spin–orbit coupling": 5.189}, "structure_before_relaxing_A": {"symbols": ["O", "O", "O", "O", "O", "O", "O", "O", "O", "O", "O", "O", "Sn", "Sn", "Sn", "Sn", "Ca", "Ca", "Ca", "Ca"], "cell": [[5.524, 0.0, 0.0], [0.0, 5.524, 0.0], [0.0, 0.0, 7.968127]], "positions": [[1.2429, 1.5191, -0.199221], [4.0049, 1.2429, 0.199221], [1.5191, 4.2811, -0.199221], [4.2811, 4.0049, 0.199221], [0.276176, 0.0, 1.992032], [2.485824, 2.762, 1.992032], [1.2429, 1.5191, 4.183284], [4.0049, 1.2429, 3.784843], [1.5191, 4.2811, 4.183284], [4.2811, 4.0049, 3.784843], [-0.276176, 0.0, 5.976095], [3.038176, 2.762, 5.976095], [0.0, 0.0, 0.0], [2.762, 2.762, 0.0], [0.0, 0.0, 3.984064], [2.762, 2.762, 3.984064], [2.762, 0.0, 1.992032], [0.0, 2.762, 1.992032], [2.762, 0.0, 5.976095], [0.0, 2.762, 5.976095]]}, "structure_after_relaxing_A": {"symbols": ["O", "O", "O", "O", "O", "O", "O", "O", "O", "O", "O", "O", "Sn", "Sn", "Sn", "Sn", "Ca", "Ca", "Ca", "Ca"], "cell": [[5.524, 0.0, 0.0], [0.0, 5.524, 0.0], [0.0, 0.0, 7.974237]], "positions": [[1.088994, 1.664017, 7.544875], [3.850994, 1.097983, 0.429362], [1.673006, 4.426017, 7.544875], [4.435006, 3.859983, 0.429362], [0.55669, 0.193987, 1.993559], [2.20531, 2.955987, 1.993559], [1.088994, 1.664017, 4.41648], [3.850994, 1.097983, 3.557757], [1.673006, 4.426017, 4.41648], [4.435006, 3.859983, 3.557757], [4.96731, -0.193987, 5.980678], [3.31869, 2.568013, 5.980678], [0.0, 0.0, 0.0], [2.762, 2.762, 0.0], [0.0, 0.0, 3.987119], [2.762, 2.762, 3.987119], [2.826311, -0.269662, 1.993559], [-0.064311, 2.492338, 1.993559], [2.697689, 0.269662, 5.980678], [0.064311, 3.031662, 5.980678]]}}], "superlattice": {"thicknesses_A": {"CaSnO₃": 21.9, "La₀.₅Y₀.₅Sc₀.₇₅In₀.₂₅O₃": 27.0}, "atoms_held": [1, 3, 6, 8, 11, 14, 17, 20, 23, 26, 29, 31, 34, 36, 39, 42, 45, 48, 51, 53, 56, 59, 63, 66, 70, 73, 76, 79, 82, 85, 89, 92, 95, 98, 102, 105, 108, 111, 115, 118], "structure_before_relaxing_A": {"symbols": ["O", "O", "O", "O", "O", "O", "O", "O", "O", "O", "O", "O", "O", "O", "O", "O", "O", "O", "O", "O", "O", "O", "O", "O", "O", "O", "O", "O", "O", "O", "O", "O", "O", "Sn", "Sn", "Sn", "Sn", "Sn", "Sn", "Sn", "Sn", "Sn", "Sn", "Sn", "Ca", "Ca", "Ca", "Ca", "Ca", "Ca", "Ca", "Ca", "Ca", "Ca", "Ca", "O", "O", "O", "O", "O", "O", "O", "O", "O", "O", "O", "O", "O", "O", "O", "O", "O", "O", "O", "O", "O", "O", "O", "O", "O", "O", "O", "O", "O", "O", "O", "O", "O", "O", "O", "O", "O", "O", "O", "In", "In", "In", "Sc", "Sc", "Sc", "Sc", "Sc", "Sc", "Sc", "Sc", "Sc", "Sc", "La", "La", "La", "Y", "Y", "Y", "La", "La", "La", "La", "Y", "Y", "Y"], "cell": [[5.524, 0.0, 0.0], [0.0, 5.524, 0.0], [-0.17666, 0.024375, 48.880216]], "positions": [[0.912334, 1.688392, 48.450853], [1.088994, 1.664017, 7.544875], [1.088994, 1.664017, 15.519112], [3.850994, 1.097983, 8.403599], [3.850994, 1.097983, 16.377836], [1.496346, 4.450392, 48.450853], [1.673006, 4.426017, 7.544875], [1.673006, 4.426017, 15.519112], [4.435006, 3.859983, 8.403599], [4.435006, 3.859983, 16.377836], [0.55669, 0.193987, 1.993559], [0.55669, 0.193987, 9.967796], [0.55669, 0.193987, 17.942033], [2.20531, 2.955987, 1.993559], [2.20531, 2.955987, 9.967796], [2.20531, 2.955987, 17.942033], [1.088994, 1.664017, 4.41648], [1.088994, 1.664017, 12.390717], [1.088994, 1.664017, 20.364954], [3.850994, 1.097983, 3.557757], [3.850994, 1.097983, 11.531994], [3.850994, 1.097983, 19.506231], [1.673006, 4.426017, 4.41648], [1.673006, 4.426017, 12.390717], [1.673006, 4.426017, 20.364954], [4.435006, 3.859983, 3.557757], [4.435006, 3.859983, 11.531994], [4.435006, 3.859983, 19.506231], [4.96731, 5.330013, 5.980678], [4.96731, 5.330013, 13.954915], [3.31869, 2.568013, 5.980678], [3.31869, 2.568013, 13.954915], [3.31869, 2.568013, 21.929152], [0.0, 0.0, -0.0], [0.0, 5.524, 7.974237], [0.0, 5.524, 15.948474], [2.762, 2.762, 7.974237], [2.762, 2.762, 15.948474], [0.0, 5.524, 3.987119], [0.0, 5.524, 11.961356], [0.0, 5.524, 19.935593], [2.762, 2.762, 3.987119], [2.762, 2.762, 11.961356], [2.762, 2.762, 19.935593], [2.826311, 5.254338, 1.993559], [2.826311, 5.254338, 9.967796], [2.826311, 5.254338, 17.942033], [5.459689, 2.492338, 1.993559], [5.459689, 2.492338, 9.967796], [-0.064311, 2.492338, 17.942033], [2.697689, 0.269662, 5.980678], [2.697689, 0.269662, 13.954915], [0.064311, 3.031662, 5.980678], [0.064311, 3.031662, 13.954915], [0.064311, 3.031662, 21.929152], [1.082239, 1.714172, 23.402562], [1.027882, 1.721672, 31.695197], [0.973525, 1.729172, 39.987832], [3.820398, 1.125737, 24.50382], [3.766041, 1.133237, 32.796455], [3.711684, 1.140737, 41.08909], [3.833987, 1.123862, 0.50151], [1.676424, 4.402013, 23.500801], [1.622067, 4.409513, 31.793436], [1.56771, 4.417013, 40.086071], [4.414583, 3.813578, 24.602059], [4.360226, 3.821078, 32.894694], [4.305869, 3.828578, 41.187329], [4.428172, 3.811703, 0.599749], [0.504612, 0.301358, 26.125714], [0.450255, 0.308858, 34.418349], [0.395898, 0.316358, 42.710984], [2.03904, 2.909107, 26.075309], [1.984683, 2.916607, 34.367944], [1.930326, 2.924107, 42.660579], [1.038718, 1.695012, 28.688862], [0.984361, 1.702512, 36.981497], [0.930004, 1.710012, 45.274132], [3.830917, 1.122212, 27.696506], [3.77656, 1.129712, 35.989141], [3.722203, 1.137212, 44.281776], [1.611548, 4.413037, 28.600749], [1.557191, 4.420537, 36.893384], [1.502834, 4.428037, 45.186019], [4.403747, 3.840238, 27.608393], [4.34939, 3.847738, 35.901028], [4.295033, 3.855238, 44.193663], [4.99221, 5.226392, 21.878906], [4.937853, 5.233892, 30.171541], [4.883496, 5.241392, 38.464176], [4.829139, 5.248892, 46.756811], [3.403425, 2.626143, 30.221946], [3.349068, 2.633643, 38.514581], [3.294711, 2.641143, 46.807216], [-0.013589, 5.525875, 24.00231], [-0.067946, 5.533375, 32.294945], [-0.122303, 5.540875, 40.58758], [2.748411, 2.763875, 24.00231], [2.694054, 2.771375, 32.294945], [2.639697, 2.778875, 40.58758], [2.762, 2.762, -0.0], [-0.040768, 5.529625, 28.148628], [-0.095125, 5.537125, 36.441263], [-0.149482, 5.544625, 44.733898], [2.721232, 2.767625, 28.148628], [2.666875, 2.775125, 36.441263], [2.612518, 2.782625, 44.733898], [2.795307, 5.273999, 26.094759], [2.74095, 5.281499, 34.387394], [2.686593, 5.288999, 42.680029], [5.377341, 2.488422, 26.11425], [5.322984, 2.495922, 34.406885], [5.268627, 2.503422, 42.69952], [2.701515, 0.253751, 21.909862], [2.647158, 0.261251, 30.202497], [2.592801, 0.268751, 38.495132], [2.538444, 0.276251, 46.787767], [0.065124, 3.046828, 30.183005], [0.010767, 3.054328, 38.47564], [-0.04359, 3.061828, 46.768275]]}, "structure_after_relaxing_A": {"symbols": ["O", "O", "O", "O", "O", "O", "O", "O", "O", "O", "O", "O", "O", "O", "O", "O", "O", "O", "O", "O", "O", "O", "O", "O", "O", "O", "O", "O", "O", "O", "O", "O", "O", "Sn", "Sn", "Sn", "Sn", "Sn", "Sn", "Sn", "Sn", "Sn", "Sn", "Sn", "Ca", "Ca", "Ca", "Ca", "Ca", "Ca", "Ca", "Ca", "Ca", "Ca", "Ca", "O", "O", "O", "O", "O", "O", "O", "O", "O", "O", "O", "O", "O", "O", "O", "O", "O", "O", "O", "O", "O", "O", "O", "O", "O", "O", "O", "O", "O", "O", "O", "O", "O", "O", "O", "O", "O", "O", "O", "In", "In", "In", "Sc", "Sc", "Sc", "Sc", "Sc", "Sc", "Sc", "Sc", "Sc", "Sc", "La", "La", "La", "Y", "Y", "Y", "La", "La", "La", "La", "Y", "Y", "Y"], "cell": [[5.524, 0.0, 0.0], [0.0, 5.524, 0.0], [-0.17666, 0.024375, 48.880216]], "positions": [[0.891539, 1.640631, 48.326455], [1.088994, 1.664017, 7.544875], [1.087961, 1.664692, 15.510583], [3.850994, 1.097983, 8.403599], [3.852668, 1.099754, 16.372105], [1.410277, 4.349171, 48.344779], [1.673006, 4.426017, 7.544875], [1.676169, 4.430325, 15.523207], [4.435006, 3.859983, 8.403599], [4.435515, 3.859161, 16.357093], [0.585019, 0.201724, 1.972331], [0.55669, 0.193987, 9.967796], [0.558115, 0.208223, 17.927507], [2.233693, 2.950094, 2.000766], [2.20531, 2.955987, 9.967796], [2.193807, 2.944825, 17.928411], [1.10428, 1.660216, 4.424337], [1.088994, 1.664017, 12.390717], [1.086961, 1.66096, 20.384127], [3.878526, 1.106362, 3.536193], [3.850994, 1.097983, 11.531994], [3.836191, 1.092228, 19.497233], [1.684743, 4.432466, 4.420191], [1.673006, 4.426017, 12.390717], [1.665119, 4.427685, 20.30389], [4.45181, 3.869774, 3.53863], [4.435006, 3.859983, 11.531994], [4.402902, 3.882574, 19.41954], [4.971081, 5.330293, 5.978341], [4.96731, 5.330013, 13.954915], [3.324238, 2.570236, 5.975254], [3.31869, 2.568013, 13.954915], [3.297074, 2.658843, 21.919298], [-0.004279, -0.033359, 6.4e-05], [-0.0, 5.524, 7.974237], [-0.00127, 5.525668, 15.938513], [2.762, 2.762, 7.974237], [2.760363, 2.76002, 15.940628], [0.016614, 5.529306, 3.983097], [0.0, 5.524, 11.961356], [-0.015696, 5.514662, 19.901331], [2.770805, 2.763663, 3.973346], [2.762, 2.762, 11.961356], [2.768233, 2.764966, 19.918004], [2.851739, 5.237251, 2.001621], [2.826311, 5.254338, 9.967796], [2.821618, 5.245701, 17.916332], [5.492888, 2.508834, 1.978167], [5.459689, 2.492338, 9.967796], [-0.066891, 2.496472, 17.914009], [2.702169, 0.272344, 5.981369], [2.697689, 0.269662, 13.954915], [0.071041, 3.033146, 5.973843], [0.064311, 3.031662, 13.954915], [0.055813, 2.995404, 22.048769], [1.115741, 1.683657, 23.534173], [1.027882, 1.721672, 31.695197], [0.972309, 1.726335, 39.987175], [3.825165, 1.112617, 24.473453], [3.766041, 1.133237, 32.796455], [3.711787, 1.146395, 41.106851], [3.808849, 0.98345, 0.324043], [1.759877, 4.471813, 23.677511], [1.622067, 4.409513, 31.793436], [1.56373, 4.418654, 40.093586], [4.448132, 3.78809, 24.596796], [4.360226, 3.821078, 32.894694], [4.296134, 3.833496, 41.203615], [4.49289, 3.78882, 0.340693], [0.498285, 0.298986, 26.171182], [0.450255, 0.308858, 34.418349], [0.382802, 0.317109, 42.726271], [2.063238, 2.900155, 26.11519], [1.984683, 2.916607, 34.367944], [1.914179, 2.91701, 42.666058], [1.0436, 1.696354, 28.701945], [0.984361, 1.702512, 36.981497], [0.900422, 1.708302, 45.304922], [3.829364, 1.119067, 27.719703], [3.77656, 1.129712, 35.989141], [3.700016, 1.122239, 44.305805], [1.611614, 4.410161, 28.619631], [1.557191, 4.420537, 36.893384], [1.492036, 4.431268, 45.17781], [4.412923, 3.837493, 27.621991], [4.34939, 3.847738, 35.901028], [4.276979, 3.851589, 44.223598], [5.026225, 5.301424, 21.891157], [4.935389, 5.233907, 30.185448], [4.883496, 5.241392, 38.464176], [4.858636, 5.274962, 46.806366], [3.40866, 2.628843, 30.235234], [3.349068, 2.633643, 38.514581], [3.243934, 2.633896, 46.790568], [0.002171, 5.511367, 24.058503], [-0.067946, 5.533375, 32.294945], [-0.127911, 5.542367, 40.593003], [2.721227, 2.762212, 24.067865], [2.694054, 2.771375, 32.294945], [2.633109, 2.777415, 40.592312], [2.79438, 2.727661, 0.019793], [-0.041109, 5.530998, 28.171671], [-0.095125, 5.537125, 36.441263], [-0.153936, 5.541137, 44.738813], [2.734273, 2.771157, 28.172004], [2.666875, 2.775125, 36.441263], [2.581457, 2.770781, 44.74607], [2.795445, 5.281708, 26.106326], [2.74095, 5.281499, 34.387394], [2.677205, 5.282673, 42.690902], [5.401551, 2.48714, 26.13444], [5.322984, 2.495922, 34.406885], [5.250009, 2.505216, 42.717266], [2.687115, 0.25114, 22.038298], [2.648746, 0.264265, 30.209391], [2.592801, 0.268751, 38.495132], [2.535485, 0.248669, 46.794991], [0.070755, 3.050062, 30.188783], [0.010767, 3.054328, 38.47564], [-0.091954, 3.039254, 46.821507]]}}, "run_times": ["r²SCAN relaxation of a strained layer in the DFT code, 4 runs (20 atoms): 25 to 64 s each on 16 vCPUs (AMD EPYC).", "r²SCAN bands and permittivity of a strained layer in the DFT code, 2 runs (20 atoms): 143 to 197 s each on 16 vCPUs (Intel Xeon).", "r²SCAN, HSE06, dielectric-dependent hybrid and spin–orbit levels of a strained layer in the DFT code, 2 runs (20 atoms): 98 to 328 s each on 16 vCPUs (AMD EPYC, Intel Xeon).", "r²SCAN relaxation of the superlattice (120 atoms): 244 s on 16 vCPUs (Intel Xeon)."]}